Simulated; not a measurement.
{"formula": "Na3VO3S", "space_group": "R3c", "property": "Seebeck coefficient against doping and temperature", "of": {"carriers": "holes"}, "method": {"name": "Boltzmann equation at a constant relaxation time, on r²SCAN's bands with spin–orbit coupling", "program": "The DFT code and BoltzTraP2 26.3.1", "known_error": "In our only tests with gaps over 1 eV in r²SCAN, on three oxides and TiCoSb, whose gaps reach 2.2 eV, it fell short of all 14 measured coefficients, typically by a third."}, "notes": ["BoltzTraP2 interpolated the bands from 36 k-points that symmetry leaves distinct, and misses further points near the edges by about 1 meV.", "Each mass is that of one parabolic band with as many holes and the same conductivity or Seebeck coefficient.", "The values without an axis are for grains of all orientations side by side.", "While one sign of carrier conducts, the coefficient depends on how the relaxation time changes with energy, and not on its length. The second set of values has scattering in proportion to the density of states, which in doped crystals missed measurements by more, nearly always falling short, and sometimes had the wrong sign.", "Doping only moves the Fermi level in the static crystal's bands, which is crude at 10²¹ per cm³. Phonon drag and polarons are left out, and whether the crystal can be so doped or so heated isn't calculated.", "The remaining notes are on the crystal's structure and ground state.", "In a chromate or an alkali metal's vanadate, the gap in r²SCAN can be too wide, as four were by 15 to 23% in our tests."], "caution": "Some of these results are doubtful; see the notes after them.", "values": {"net_doping_per_cm3": [1e+18, 1e+19, 1e+20, 1e+21], "seebeck_coefficient_microvolt_per_K": {"300 K": [772, 574, 377, 187], "600 K": [827, 629, 430, 231], "900 K": [852, 654, 455, 256]}, "seebeck_coefficient_with_scattering_by_density_of_states_microvolt_per_K": {"300 K": [689, 491, 296, 119], "600 K": [784, 586, 388, 194], "900 K": [828, 630, 432, 234]}, "seebeck_coefficient_by_axis_microvolt_per_K": {"a": {"300 K": [756, 558, 360, 172], "600 K": [822, 623, 425, 227], "900 K": [854, 655, 457, 258]}, "c": {"300 K": [777, 578, 381, 191], "600 K": [828, 630, 431, 232], "900 K": [852, 653, 455, 255]}}, "conductivity_over_relaxation_time_1e18_per_ohm_m_s": {"300 K": [0.0049, 0.048, 0.48, 4.5], "600 K": [0.003, 0.03, 0.3, 2.8], "900 K": [0.0021, 0.021, 0.21, 2.0]}, "conductivity_over_relaxation_time_by_axis_1e18_per_ohm_m_s": {"a": {"300 K": [0.0016, 0.016, 0.15, 1.4], "600 K": [0.00088, 0.0088, 0.087, 0.81], "900 K": [0.00061, 0.0061, 0.06, 0.57]}, "c": {"300 K": [0.011, 0.11, 1.1, 11], "600 K": [0.0072, 0.072, 0.71, 6.7], "900 K": [0.005, 0.05, 0.5, 4.7]}}, "fermi_level_below_the_valence_band_top_eV": {"300 K": [-0.17, -0.11, -0.05, 0.02], "600 K": [-0.4, -0.28, -0.16, -0.04], "900 K": [-0.65, -0.47, -0.29, -0.11]}, "conductivity_mass_in_electron_masses": {"300 K": [5.8, 5.8, 5.9, 6.3], "600 K": [9.4, 9.5, 9.5, 10], "900 K": [14, 14, 14, 14]}, "seebeck_mass_in_electron_masses": {"300 K": [8.7, 8.7, 8.7, 8.6], "600 K": [6.6, 6.6, 6.6, 6.3], "900 K": [5.4, 5.4, 5.3, 5.1]}, "highest_power_factor_over_relaxation_time_1e10_W_per_m_K2_s": {"300 K": 16, "600 K": 15, "900 K": 13}, "doping_at_that_power_factor_per_cm3": {"300 K": 1e+21, "600 K": 1e+21, "900 K": 1e+21}, "seebeck_coefficient_at_that_power_factor_microvolt_per_K": {"300 K": 187, "600 K": 231, "900 K": 256}, "gap_of_these_bands_eV": 3.37}, "structure": {"cell": {"a": 8.51, "c": 12.164}, "sites": [["Na", "18b", -0.0003, 0.309, 0], ["V", "6a", 0, 0, 0.2176], ["O", "18b", 0.0002, 0.1888, 0.1742], ["S", "6a", 0, 0, 0.4009]], "relaxed_in": "r²SCAN", "starting_structure": "a calculated one from the Materials Project"}, "ground_state": {"method": "r²SCAN", "program": "dft", "energy_above_hull_meV_per_atom": 0, "magnetic_order": "none"}, "notes_on_the_results": {"notes": ["The holes are so heavy that they may hop rather than move in bands, which the calculation assumes.", "The bands have a gap of 3.37 eV, against a gap of 3.39 eV without spin–orbit coupling.", "Within 0.3 eV of their top, the valence bands have maxima at Γ (one valley), at Γ (one valley, 0.04 eV lower), at a point near k = (0, 0.58, 0.52) (6 valleys, in one spin–orbit branch, 0.20 eV lower), at a point near k = (0.3, 0.4, 0.5) (6 valleys, in one spin–orbit branch, 0.23 eV lower) and further off at other points. Here k is in the reciprocal axes of the conventional cell. Valleys with a barrier of under 15 meV between them count as one. Where the coupling parts the spins, a valley that is named for a point may lie beside it.", "The highest power factor is sought among the dopings of 10¹⁷ to 10²¹ per cm³ that give the coefficient the carriers' own sign, and leave the Fermi level within 0.5 eV of the gap. At 300, 600 and 900 K it is still rising at one of those limits."]}, "run_times": {"this_property": ["r²SCAN+SOC single point with band energies, 2 runs (16 atoms, 50 k-points): 16 s (bands at 26 k-points) and 56 s (bands at 34 k-points) on 16 vCPUs.", "BoltzTraP2, band interpolation and Boltzmann transport (16 atoms, 24 bands, 36 irreducible k-points): 7 s on 4 vCPUs (AMD EPYC).", "BoltzTraP2, band interpolation and search for valleys (16 atoms, 24 bands, 36 irreducible k-points): 3 s on 4 vCPUs (AMD EPYC).", "Together these used 20 vCPU-minutes."]}}